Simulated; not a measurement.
{"series": "Ions by the loss of OtBu from SiFₙ(OtBu), in the gas", "what_changes": "the number of F ligands, n", "about": "These values are gathered from the members' own records, and the series may have further members that aren't given here. A pair of members is compared in the methods that have both. The methods disagree on it if two put it in opposite orders, each by more than any stated margin, and it's otherwise too close to tell if one is within that margin. Signs are counted likewise. A percentage is null where the mean size is within the margin. Agreement between methods doesn't show that they're right.", "quantities": [{"quantity": "the threshold at 0 K of dissociative attachment, with the electron on what is lost, in eV", "methods_and_checks": ["A threshold is the least energy that an electron has to bring for the parts at rest, with no barrier or resonance calculated, and a negative one means that the step gives out energy. Single points in PySCF, in a triple-zeta basis with diffuse functions (quadruple zeta for CCSD(T)), on ωB97X-D3(BJ) structures, with a shared spin–orbit shift and, unless the value is vertical, zero-point energy. A member may never have been made. Each ion has the lowest form that any start reached. Other isomers weren't searched for, and may lie lower. Thresholds of attachment aren't checked against measurements."], "members": [{"member": "e⁻ + Si(OtBu) → Si + OtBu⁻", "ωB97M-V": 2.85, "PBE0-D3(BJ)": 2.81, "r²SCAN-D4": 2.75, "B2GP-PLYP-D3(BJ)": 2.81, "CCSD(T)": 2.74}, {"member": "e⁻ + SiF2(OtBu) → SiF2 + OtBu⁻", "ωB97M-V": 0.96, "PBE0-D3(BJ)": 1.3, "r²SCAN-D4": 1.39, "B2GP-PLYP-D3(BJ)": 1.22, "CCSD(T)": 1.1}, {"member": "e⁻ + SiF3(OtBu) → SiF3 + OtBu⁻", "ωB97M-V": 3.77, "PBE0-D3(BJ)": 3.57, "r²SCAN-D4": 3.48, "B2GP-PLYP-D3(BJ)": 3.69, "CCSD(T)": 3.72}], "agreement": {"margin": 0.05, "all methods": {"on_each_member's_sign": {"agree": 3, "disagree": 0}, "on_each_pair's_order": {"agree": 3, "disagree": 0}}, "PBE0-D3(BJ) against ωB97M-V": {"on_each_member's_sign": {"agree": 3, "disagree": 0}, "on_each_pair's_order": {"agree": 3, "disagree": 0}, "mean_difference": 0.0333, "mean_absolute_difference_as_percent_of_the_mean_size": 7.7, "mean_absolute_difference_in_changes_between_members_as_percent_of_their_mean_size": 19.2}, "r²SCAN-D4 against ωB97M-V": {"on_each_member's_sign": {"agree": 3, "disagree": 0}, "on_each_pair's_order": {"agree": 3, "disagree": 0}, "mean_difference": 0.0133, "mean_absolute_difference_as_percent_of_the_mean_size": 10.8, "mean_absolute_difference_in_changes_between_members_as_percent_of_their_mean_size": 25.6}, "B2GP-PLYP-D3(BJ) against ωB97M-V": {"on_each_member's_sign": {"agree": 3, "disagree": 0}, "on_each_pair's_order": {"agree": 3, "disagree": 0}, "mean_difference": 0.0467, "mean_absolute_difference_as_percent_of_the_mean_size": 5.0, "mean_absolute_difference_in_changes_between_members_as_percent_of_their_mean_size": 12.1}, "CCSD(T) against ωB97M-V": {"on_each_member's_sign": {"agree": 3, "disagree": 0}, "on_each_pair's_order": {"agree": 3, "disagree": 0}, "mean_difference": -0.00667, "mean_absolute_difference_as_percent_of_the_mean_size": 4.0, "mean_absolute_difference_in_changes_between_members_as_percent_of_their_mean_size": 8.9}}}, {"quantity": "the threshold at 0 K of dissociative ionisation, in eV", "methods_and_checks": ["A threshold is the least energy that an electron has to bring for the parts at rest, with no barrier or resonance calculated, and a negative one means that the step gives out energy. Single points in PySCF, in a triple-zeta basis with diffuse functions (quadruple zeta for CCSD(T)), on ωB97X-D3(BJ) structures, with a shared spin–orbit shift and, unless the value is vertical, zero-point energy. A member may never have been made. Each ion has the lowest form that any start reached. Other isomers weren't searched for, and may lie lower. The check that follows covers only the members that are marked as within it. On 16 measured thresholds of dissociative ionisation (of halomethanes, three hydrides and three carbonyls), ωB97M-V is off by a mean of 0.25 eV (2.1%), which passes the limit of 3% that was set beforehand, as do its trends."], "members": [{"member": "e⁻ + Si(OtBu) → Si⁺ + OtBu + 2 e⁻", "ωB97M-V": 12.52, "PBE0-D3(BJ)": 12.67, "r²SCAN-D4": 12.75, "B2GP-PLYP-D3(BJ)": 12.64, "CCSD(T)": 12.74}, {"member": "e⁻ + SiF2(OtBu) → SiF2⁺ + OtBu + 2 e⁻", "ωB97M-V": 13.52, "PBE0-D3(BJ)": 13.57, "r²SCAN-D4": 13.54, "B2GP-PLYP-D3(BJ)": 13.68, "CCSD(T)": 13.75}, {"member": "e⁻ + SiF3(OtBu) → SiF3⁺ + OtBu + 2 e⁻", "ωB97M-V": 14.55, "PBE0-D3(BJ)": 14.47, "r²SCAN-D4": 14.44, "B2GP-PLYP-D3(BJ)": 14.63, "CCSD(T)": 14.69}], "agreement": {"margin": 0.05, "all methods": {"on_each_member's_sign": {"agree": 3, "disagree": 0}, "on_each_pair's_order": {"agree": 3, "disagree": 0}}, "PBE0-D3(BJ) against ωB97M-V": {"on_each_member's_sign": {"agree": 3, "disagree": 0}, "on_each_pair's_order": {"agree": 3, "disagree": 0}, "mean_difference": 0.04, "mean_absolute_difference_as_percent_of_the_mean_size": 0.7, "mean_absolute_difference_in_changes_between_members_as_percent_of_their_mean_size": 11.3}, "r²SCAN-D4 against ωB97M-V": {"on_each_member's_sign": {"agree": 3, "disagree": 0}, "on_each_pair's_order": {"agree": 3, "disagree": 0}, "mean_difference": 0.0467, "mean_absolute_difference_as_percent_of_the_mean_size": 0.9, "mean_absolute_difference_in_changes_between_members_as_percent_of_their_mean_size": 16.7}, "B2GP-PLYP-D3(BJ) against ωB97M-V": {"on_each_member's_sign": {"agree": 3, "disagree": 0}, "on_each_pair's_order": {"agree": 3, "disagree": 0}, "mean_difference": 0.12, "mean_absolute_difference_as_percent_of_the_mean_size": 0.9, "mean_absolute_difference_in_changes_between_members_as_percent_of_their_mean_size": 3.9}, "CCSD(T) against ωB97M-V": {"on_each_member's_sign": {"agree": 3, "disagree": 0}, "on_each_pair's_order": {"agree": 3, "disagree": 0}, "mean_difference": 0.197, "mean_absolute_difference_as_percent_of_the_mean_size": 1.5, "mean_absolute_difference_in_changes_between_members_as_percent_of_their_mean_size": 4.4}}}, {"quantity": "the threshold at 0 K of dissociative attachment, with the electron on what remains, in eV", "methods_and_checks": ["A threshold is the least energy that an electron has to bring for the parts at rest, with no barrier or resonance calculated, and a negative one means that the step gives out energy. Single points in PySCF, in a triple-zeta basis with diffuse functions (quadruple zeta for CCSD(T)), on ωB97X-D3(BJ) structures, with a shared spin–orbit shift and, unless the value is vertical, zero-point energy. A member may never have been made. Each ion has the lowest form that any start reached. Other isomers weren't searched for, and may lie lower. Thresholds of attachment aren't checked against measurements."], "members": [{"member": "e⁻ + Si(OtBu) → Si⁻ + OtBu", "ωB97M-V": 3.34, "PBE0-D3(BJ)": 3.03, "r²SCAN-D4": 2.93, "B2GP-PLYP-D3(BJ)": 3.39, "CCSD(T)": 3.22}, {"member": "e⁻ + SiF2(OtBu) → SiF2⁻ + OtBu", "ωB97M-V": 2.53, "PBE0-D3(BJ)": 2.51, "r²SCAN-D4": 2.6, "B2GP-PLYP-D3(BJ)": 2.77, "CCSD(T)": 2.73}, {"member": "e⁻ + SiF3(OtBu) → SiF3⁻ + OtBu", "ωB97M-V": 3.0, "PBE0-D3(BJ)": 2.94, "r²SCAN-D4": 3.03, "B2GP-PLYP-D3(BJ)": 3.21, "CCSD(T)": 3.23}], "agreement": {"margin": 0.05, "all methods": {"on_each_member's_sign": {"agree": 3, "disagree": 0}, "on_each_pair's_order": {"agree": 2, "disagree": 1}}, "PBE0-D3(BJ) against ωB97M-V": {"on_each_member's_sign": {"agree": 3, "disagree": 0}, "on_each_pair's_order": {"agree": 3, "disagree": 0}, "mean_difference": -0.13, "mean_absolute_difference_as_percent_of_the_mean_size": 4.4, "mean_absolute_difference_in_changes_between_members_as_percent_of_their_mean_size": 35.8}, "r²SCAN-D4 against ωB97M-V": {"on_each_member's_sign": {"agree": 3, "disagree": 0}, "on_each_pair's_order": {"agree": 2, "disagree": 1}, "mean_difference": -0.103, "mean_absolute_difference_as_percent_of_the_mean_size": 5.7, "mean_absolute_difference_in_changes_between_members_as_percent_of_their_mean_size": 59.3}, "B2GP-PLYP-D3(BJ) against ωB97M-V": {"on_each_member's_sign": {"agree": 3, "disagree": 0}, "on_each_pair's_order": {"agree": 3, "disagree": 0}, "mean_difference": 0.167, "mean_absolute_difference_as_percent_of_the_mean_size": 5.6, "mean_absolute_difference_in_changes_between_members_as_percent_of_their_mean_size": 23.5}, "CCSD(T) against ωB97M-V": {"on_each_member's_sign": {"agree": 3, "disagree": 0}, "on_each_pair's_order": {"agree": 2, "disagree": 0, "too_close_to_tell": 1}, "mean_difference": 0.103, "mean_absolute_difference_as_percent_of_the_mean_size": 6.2, "mean_absolute_difference_in_changes_between_members_as_percent_of_their_mean_size": 43.2}}}]}